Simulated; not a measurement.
{"property": "core-level binding energies and their shifts (XPS)", "surface": "Ir(111), with a quarter layer of O in fcc hollows (2×2)", "species": "MoO2Cl2 (dichlorodioxomolybdenum), adsorbed whole. Its Mo is bonded to 1 O of the surface; 1 of its O is bonded to 1 Ir of the surface; 2 of its Cl are each bonded to 1 Ir of the surface. Within the slab 2 Ir–O bonds opened.", "structure_from": "r²SCAN+rVV10 in our DFT code relaxed it, after a search with a learned potential. It's the lowest structure found in which the adsorbate stays whole, and its reactions, which may lead lower, weren't searched for. In that functional it lies at -2.71 eV from the clean slab and the free adsorbate.", "series": ["Core levels after adsorption of compounds of Mo on Ir(111), with a quarter layer of O in fcc hollows (2×2), changing the ligands", "Core levels after adsorption of MoO2Cl2 on metals with adsorbed O, changing the metal, with its usual cover of O"], "slab": "The slab was cut from the bulk crystal, with 4 atomic layers. The lowest 2 are held at the bulk's places. Here its cell has 64 Ir, 6 O, Mo and 2 Cl in all, on 1.02 nm², which makes 0.98 of the added species per nm².", "definition": "A binding energy is the energy that takes one electron out of that atom's core shell, with the other electrons relaxed and the nuclei held, as in the main line of an X-ray photoelectron spectrum (XPS). It counts from the Fermi level. For a shift from a gas, the clean face's work function is added. A shift is this line less the other, so that a positive one is a higher binding energy. Its initial-state part is the change in the depth of the shell's Kohn–Sham level without a hole, and its final-state part is the rest, which is negative where the hole is better screened. Satellites, multiplets and vibrations are left out.", "method": "Plane-wave PAW DFT in VASP 6.6.1, in r²SCAN, RPBE and PBEsol, all on that one structure, with a cutoff of 450 eV, real-space projectors, Gaussian smearing of 0.15 eV, a shifted 3×3 mesh, and the Coulomb kernel cut off across the vacuum. The PAW files are Ir, O, Mo_sv and Cl_GW. Each energy is the difference of two self-consistent total energies, with and without the hole (ΔSCF). The hole is spherical and has no spin, and the rest of the core is frozen. The runs have no spin. The electron goes to the Fermi level. Our own classical correction, for a charge and its mirror image with the calculated dipole, takes out the repulsion of the hole's periodic images. Charges are Bader's, from critic2, and count the hole's own. They're only a rough guide to a shift, since a hole makes its atom's basin swell, and the border between two atoms of one element moves easily. So a species' gain of Bader electrons overstates what the hole draws from the slab, most of all where its atom is bonded to the surface. A bond here is a distance within about 0.4 Å of the sum of two covalent radii.", "scale": "The calculation gives only differences, so each functional is made to match one measured line of each element, which no shift depends on: Mo 3d5/2 at 227.9 eV from the Fermi level in molybdenum (as given by the X-Ray Data Booklet); Cl 2p3/2 at 207.39 eV in HCl gas (as given by Beach, 1985); O 1s at 539.9 eV in H2O gas (as given by Ozaki et al., 2016); Ir 4f7/2 at 60.8 eV from the Fermi level in iridium (as given by the X-Ray Data Booklet).", "known_errors": "Our lab check was on faces of metals, clean and with atoms or small molecules. r²SCAN missed 19 measured shifts of the substrate's own top atoms by 0.07 eV on average, or 20% of their mean size (RPBE by 0.06 eV and PBEsol by 0.06 eV), and by 0.1 at most, and had the right sign in 15 of the 15 of 0.2 eV or more. It missed 34 binding energies by 0.20 eV on average, or 0.05% (RPBE by 0.26 eV and PBEsol by 0.27 eV), and by 0.7 at most. In a change of those from one species or surface to another it missed by 0.29 eV, or 23% of the changes' mean size. That met our own marks. It had no case like this one, with such a species on this sort of substrate, so these values' errors may be larger. A transition metal's own line in a compound is less sure: r²SCAN missed 6 measured shifts of Ti, Cr, Fe and Co between gases by 0.45 eV on average, or 18% (HSE06 by 0.30 eV). The scale of Mo is set in a metallic crystal, and carries over to other materials less well. On such scales r²SCAN's binding energies of gases were off from measurements by -0.1 to +0.1 eV for Sn, -1.2 to -0.3 eV for Ti, -1.1 to -0.3 eV for Cr, +0.3 to +0.4 eV for Fe and +0.2 to +0.9 eV for Co (at most 0.3%), and no other element was tested. A distance between such a line and another element's has that error too, and shifts between like compounds should be surer. On the molecules by which we chose the PAW files, r²SCAN's shifts differed on average from those of all-electron PySCF, whose whole core relaxes, by 0.17 eV for Mo (3%; 4 molecules; 0.04 eV in the final-state part alone), 0.09 eV for Cl (3%; 7 molecules; 0.03 eV in the final-state part alone) and 0.03 eV for O (2%; 8 molecules; 0.05 eV in the final-state part alone). No all-electron calculation has tested the frozen core of Ir. In tests on Al, Cu or Ru, a line moved by 0.02 eV on average and 0.07 at most with the holes twice as far apart, at the same coverage (6 holes, in PBEsol); by 0.01 eV on average and 0.02 at most with a finer k-mesh (6 holes, in PBEsol); by 0.04 eV on average and 0.14 at most with a cutoff of 600 eV and exact projectors (6 holes, in r²SCAN). At the top of a tall species the holes' distance moved one by 0.11 eV. No thicker slab of a metal was tested. No shift of a surface species from a free molecule was checked against measurements, and such a one also has the error of the face's vacuum level. The lines are for this coverage, and include the field of the species in the other cells. In three PBEsol tests outside metals, a quarter of the coverage moved a line by 0.14 to 0.37 eV, or 14 to 27% of the species' change to the vacuum level. A line also depends on its structure: bonds 0.02 Å shorter moved one molecule's Hf 4f by 0.22 eV.", "substrate": {"about": "Its own lines are of a hole in a supercell of 64 atoms of the bulk crystal, at the slab's calculated lattice. The scales' crystals have lattices of their own, so even a pure metal's line can differ a little from the one that sets its scale.", "binding_energy_eV": {"Ir 4f7/2": {"r²SCAN": 60.81, "RPBE": 60.81, "PBEsol": 60.81}}, "clean_face's_work_function_eV": {"r²SCAN": 5.71, "RPBE": 5.47, "PBEsol": 5.73}, "work_function_with_the_species_in_r²SCAN_eV": 6.04}, "lines": [{"line": "Mo 3d5/2", "atom": "Mo1", "which_is": "Mo in MoO2Cl2, bonded to 2 O and 2 Cl, and to O of the surface", "atoms_like_it_with_itself": 1, "bond_lengths_ang": {"O": [1.68, 1.81], "Cl": [2.47, 2.47], "surface O": [1.81]}, "height_over_the_clean_face's_outermost_heavy_atom_ang": 1.6, "binding_energy_eV": {"r²SCAN": 230.22, "RPBE": 230.0, "PBEsol": 229.94}, "shifts": [{"from": "free MoO2Cl2's Mo bonded to 2 O and 2 Cl", "eV": {"r²SCAN": -3.68, "RPBE": -3.68, "PBEsol": -3.47}, "initial-state_part_in_r²SCAN_eV": -0.17, "final-state_part_in_r²SCAN_eV": -3.51}], "in_r²SCAN": {"bader_charge_without_and_with_the_hole_e": [2.48, 2.06], "species'_gain_of_bader_electrons_with_the_hole": 1.09, "correction_for_the_hole's_images_already_included_eV": 0.0}}, {"line": "Cl 2p3/2", "atom": "Cl2", "which_is": "Cl in MoO2Cl2, bonded to Mo, and to Ir of the surface", "atoms_like_it_with_itself": 2, "bond_lengths_ang": {"Mo": [2.47], "surface Ir": [2.41]}, "height_over_the_clean_face's_outermost_heavy_atom_ang": 1.2, "binding_energy_eV": {"r²SCAN": 198.3, "RPBE": 198.38, "PBEsol": 198.43}, "shifts": [{"from": "free MoO2Cl2's Cl bonded to Mo", "eV": {"r²SCAN": -2.53, "RPBE": -2.57, "PBEsol": -2.41}, "initial-state_part_in_r²SCAN_eV": 0.13, "final-state_part_in_r²SCAN_eV": -2.66}], "in_r²SCAN": {"bader_charge_without_and_with_the_hole_e": [-0.43, 0.04], "species'_gain_of_bader_electrons_with_the_hole": 0.61, "correction_for_the_hole's_images_already_included_eV": -0.02}}, {"line": "O 1s", "atom": "O3", "which_is": "O in MoO2Cl2, bonded to Mo, and to Ir of the surface", "atoms_like_it_with_itself": 1, "bond_lengths_ang": {"Mo": [1.81], "surface Ir": [2.01]}, "height_over_the_clean_face's_outermost_heavy_atom_ang": 0.8, "binding_energy_eV": {"r²SCAN": 529.77, "RPBE": 529.84, "PBEsol": 530.02}, "shifts": [{"from": "free MoO2Cl2's O bonded to Mo", "eV": {"r²SCAN": -2.91, "RPBE": -2.94, "PBEsol": -2.71}, "initial-state_part_in_r²SCAN_eV": 0.05, "final-state_part_in_r²SCAN_eV": -2.96}], "in_r²SCAN": {"bader_charge_without_and_with_the_hole_e": [-0.88, -0.65], "species'_gain_of_bader_electrons_with_the_hole": 0.8, "correction_for_the_hole's_images_already_included_eV": -0.01}}, {"line": "O 1s", "atom": "O4", "which_is": "O in MoO2Cl2, bonded to Mo", "atoms_like_it_with_itself": 1, "bond_lengths_ang": {"Mo": [1.68]}, "height_over_the_clean_face's_outermost_heavy_atom_ang": 3.2, "binding_energy_eV": {"r²SCAN": 529.71, "RPBE": 529.73, "PBEsol": 529.85}, "shifts": [{"from": "free MoO2Cl2's O bonded to Mo", "eV": {"r²SCAN": -2.97, "RPBE": -3.05, "PBEsol": -2.88}, "initial-state_part_in_r²SCAN_eV": -0.16, "final-state_part_in_r²SCAN_eV": -2.81}], "in_r²SCAN": {"bader_charge_without_and_with_the_hole_e": [-0.76, -0.57], "species'_gain_of_bader_electrons_with_the_hole": 0.88, "correction_for_the_hole's_images_already_included_eV": -0.02}}, {"line": "Ir 4f7/2", "atom": "Ir5", "which_is": "surface Ir bonded to 9 Ir, and to O of the species", "atoms_like_it_with_itself": 1, "bond_lengths_ang": {"Ir": "2.65 to 2.83", "species O": [2.01]}, "height_over_the_clean_face's_outermost_heavy_atom_ang": -1.2, "binding_energy_eV": {"r²SCAN": 60.93, "RPBE": 60.92, "PBEsol": 60.92}, "shifts": [{"from": "the substrate's own line", "eV": {"r²SCAN": 0.12, "RPBE": 0.11, "PBEsol": 0.11}, "initial-state_part_in_r²SCAN_eV": 0.06, "final-state_part_in_r²SCAN_eV": 0.06}], "in_r²SCAN": {"bader_charge_without_and_with_the_hole_e": [0.2, 0.03], "correction_for_the_hole's_images_already_included_eV": 0.0}}, {"line": "O 1s", "atom": "O6", "which_is": "surface O bonded to Ir, and to Mo of the species", "atoms_like_it_with_itself": 1, "bond_lengths_ang": {"Ir": [2.01], "species Mo": [1.81]}, "height_over_the_clean_face's_outermost_heavy_atom_ang": 0.8, "binding_energy_eV": {"r²SCAN": 529.78, "RPBE": 529.84, "PBEsol": 530.02}, "in_r²SCAN": {"bader_charge_without_and_with_the_hole_e": [-0.88, -0.65], "correction_for_the_hole's_images_already_included_eV": -0.01}}, {"line": "Ir 4f7/2", "atom": "Ir7", "which_is": "surface Ir bonded to 9 Ir, and to Cl of the species", "atoms_like_it_with_itself": 2, "bond_lengths_ang": {"Ir": "2.68 to 2.76", "species Cl": [2.41]}, "height_over_the_clean_face's_outermost_heavy_atom_ang": -1.2, "binding_energy_eV": {"r²SCAN": 60.45, "RPBE": 60.46, "PBEsol": 60.48}, "shifts": [{"from": "the substrate's own line", "eV": {"r²SCAN": -0.35, "RPBE": -0.35, "PBEsol": -0.33}, "initial-state_part_in_r²SCAN_eV": -0.39, "final-state_part_in_r²SCAN_eV": 0.04}], "in_r²SCAN": {"bader_charge_without_and_with_the_hole_e": [0.08, -0.08], "range_of_the_like_atoms'_initial-state_shifts_from_this_one_eV": [0.0, 0.23], "correction_for_the_hole's_images_already_included_eV": 0.0}}], "agreement_of_the_functionals": {"shifts_whose_sign_they_agree_on": 6, "shifts_whose_sign_they_disagree_on": 0, "their_mean_span": "0.13 eV, or 6% of the shifts' mean size"}, "clean_face's_top_atoms'_binding_energies_in_r²SCAN_eV": ["O bonded to 3 Ir, 0.0 Å deep: 530.22", "Ir bonded to O and 9 Ir, 1.2 Å deep: 60.71", "Ir bonded to 9 Ir, 1.3 Å deep: 60.08", "Ir bonded to 12 Ir, 3.4 Å deep: 60.88"], "structure": {"about": "In Å, with z along the outward normal. The atoms with lines are numbered, and the rest of the species and the slab's nearest atoms follow.", "cell_ang": [[10.844, 0.0, 0.0], [-5.422, 9.391, 0.0], [0.0, 0.0, 22.0]], "atoms": ["Mo1 0.00 0.00 0.00", "Cl2 0.00 2.44 -0.34", "O3 -1.64 0.01 -0.78", "O4 0.00 0.01 1.68", "Ir5 -1.41 0.01 -2.78", "O6 1.64 0.01 -0.78", "Ir7 0.01 2.37 -2.75", "Cl 0.00 -2.45 -0.32", "Ir 1.42 0.01 -2.78", "Ir 0.00 -2.37 -2.77", "Ir -4.07 0.04 -2.79", "Ir -2.70 0.79 -4.97", "Ir -1.35 -1.55 -4.96", "Ir 0.01 0.79 -4.92", "Ir -2.75 2.34 -2.78", "Ir -2.71 -2.35 -2.84", "Ir -1.34 3.13 -4.99", "Ir 1.35 3.13 -4.99", "Ir -1.31 4.75 -2.76", "Ir 1.31 4.75 -2.76", "Ir 2.76 2.34 -2.79", "Ir 4.07 0.03 -2.78", "Ir 2.71 -2.34 -2.83", "O 2.73 -5.45 -1.52", "O 2.70 3.94 -1.52", "Ir 1.33 -4.69 -2.78", "Ir -1.32 -4.69 -2.78"]}, "run_times": ["the ground state of a slab in VASP, in PBEsol and then RPBE and then r²SCAN (73 atoms): 1,890 s on 16 vCPUs (AMD EPYC).", "a core hole of a slab in VASP, in PBEsol and then RPBE and then r²SCAN, 7 runs (73 atoms): 1,584 to 3,416 s each on 16 vCPUs (AMD EPYC, Intel Xeon)."]}